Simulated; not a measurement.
{"title": "SiHCl₃(g) → SiCl₃* + H*, at facing atoms of two dimer rows (bare Si and bare Si) on Si(001)-2×1", "sort": "dissociative adsorption", "process": "epitaxy on Si from the vapour, or its doping, pretreatment or contamination", "equation": "SiHCl₃(g) → SiCl₃* + H*", "surface": "Si(001)-2×1: rows of dimers, eight to a cell. It is clean. The site is facing atoms of two dimer rows (Si and Si), which are bare. In the equation, * marks a group on the surface.", "molecules": ["trichlorosilane"], "series": [{"series": "dissociative adsorption, as the site changes (reaction: SiHCl₃(g) → SiCl₃* + H*; crystal: Si; face: (001)-2×1; cover of the other sites: none)", "what_changes": "the site", "here": "at facing atoms of two dimer rows (bare Si and bare Si)"}, {"series": "dissociative adsorption, as the reaction changes (crystal: Si; face: (001)-2×1; cover of the other sites: none; at facing atoms of two dimer rows (bare Si and bare Si))", "what_changes": "the reaction", "here": "SiHCl₃(g) → SiCl₃* + H*"}], "method": {"slab": "The slab has 7 atomic layers, and was built at the bulk's r²SCAN+rVV10 lattice constants. Its lowest two layers are held, as is the underside's ending of H. The top's reconstruction and cover were chosen, and weren't tested against others. For this record DFT relaxed all but the 64 held atoms of the slab's 144 (Si₁₁₂H₃₂), in a periodic cell of 15.37 by 15.37 Å at 90° (2.36 nm²) that is 25 Å high. Any DFT that went into making the slab beforehand, as for its lattice constants, was done in our DFT code, another plane-wave PAW code.", "dft": "Plane-wave PAW DFT in VASP 6.6.1, with a cutoff of 500 eV, the single k-point (0.25, 0.25), Gaussian smearing of 0.02 eV and a dipole correction. Each gas is one molecule in a box, at the same cutoff. The PAW datasets are VASP's Cl_h, H_GW and Si, whose projectors are applied in real space on slabs. Structures were converged on r²SCAN+rVV10's own forces, to 0.03 eV/Å unless a doubt says otherwise, by our optimiser, in which a learned potential only chooses the next point. Each energy is then a single point from a fresh start, with its total moment held at a whole number. Where a closed shell on a slab had orbitals that polarise easily, or a narrow gap, a start with opposed moments was tried too, and a triplet if that won, if the gap was narrow or, in r²SCAN+rVV10, if one atom had filled and empty levels close together. A molecule with a small gap was tried at other total moments. Other methods began from r²SCAN+rVV10's moments, and on a slab kept an open shell's total. The lowest state is given, and that search can miss a lower one. The values in HSE06-D3(BJ), rev-vdW-DF2 and RPBE are such single points on r²SCAN+rVV10's structures, and not those methods' own minima or saddles. RPBE has no dispersion term, so can put a state that dispersion binds, as it does a large adsorbed molecule, far too high. Short launches in RPBE start each run, seed its spins, and print the charges of r²SCAN+rVV10's orbitals, which they then hold still. Their energies and forces, of which VASP can warn, aren't used.", "search": "Paths were searched with the potential PET-MAD (PET-MAD-S 1.6, learned from r²SCAN without spin), with D3(BJ) added. From 2 choices of reacting atoms it relaxed 118 poses with the bonds half made, tried to climb from 16 of them to saddles, and drove the bonds from 10 other starts, and found 4 paths, repeats included. 3 of the lowest paths were then tried in DFT. The record gives one that runs downhill from the gas if there is one, and otherwise the lowest, preferring those without side reactions. Each saddle has a negative curvature in DFT, and was followed down on both sides. A lower path, or another reaction altogether, may exist. Any barrier between the gas and the path's start wasn't searched for in DFT.", "zero_point_terms": "They are harmonic, from the vibrations of 13 atoms at and around the reacting bonds, with all the others held. Each is for r²SCAN+rVV10's own states, and needn't suit a method whose value is between others. DFT's are from central differences of 0.03 Å, which soften the turning of an X–H, so that a free H₂'s or HF's reads up to about 200i cm⁻¹. "}, "known_errors": ["This sort of step missed our check against measurements. Against 3 measured activation energies of hydrides' and HCl's sticking on Si(001) and Ge(001), with zero-point terms added and the lowest of our mechanisms for each, r²SCAN+rVV10 was off by 0.33 eV on average (98% of their mean size), and too low in each. On the same structures the error was 0.26 eV (77%) in HSE06-D3(BJ), 0.21 eV (62%) in rev-vdW-DF2, 0.19 eV (57%) in RPBE. An apparent activation energy of sticking is only a rough measure of the saddle's energy from the gas. These checks, and any counts of repeated searches, are from calculations in our DFT code, another code. On our DFT code's structures for 81 cases, VASP's barriers and energies differed from that code's by a mean 0.016 eV in r²SCAN+rVV10 (1.4% of their mean size), by 0.009 eV or less in HSE06-D3(BJ) and RPBE (under 1%), and by 0.031 eV in rev-vdW-DF2 (3%). In the 38 quickest of 64 cases that were repeated whole, r²SCAN+rVV10's values differed by a median 0.013 eV (1%). But three of those searches ended with another path or site, and had values up to fourfold, or 1.5 eV, apart.", "In 94 random steps of this kind, a second search with two to four times the tries found a path more than 0.1 eV lower, or one with no barrier, in 6, where barriers averaged 1.0 eV. Six slower ones hadn't ended, and neither search can find a mechanism that wasn't among its routes.", "In our DFT code, a finer k-mesh moved barriers and reaction energies by under 0.01 eV on average (under 1%), and by 0.17 eV at most.", "Energies are electronic ones, extrapolated to no smearing, with no zero-point, thermal or entropy terms and no spin–orbit coupling. They hold for this slab and coverage, and the slab's size wasn't varied for this case."], "doubts": ["Some of these results are doubtful; see the notes after them."], "reacting_bonds": {"site_and_mechanism": "SiCl₃ goes to a surface Si atom and H to the other", "bonds_to_form": ["Si145–Si10", "H149–Si11"], "bonds_to_break": ["Si145–H149"]}, "outcome": "One saddle was found on the path.", "values": [{"quantity": "barrier", "definition": "The energy of the saddle less that of the adsorbed complex. The path itself starts 0.12 eV above the latter, and no barrier between those two was calculated.", "eV": {"r²SCAN+rVV10": 0.82, "HSE06-D3(BJ)": 0.91, "rev-vdW-DF2": 0.87, "RPBE": 1.14}, "agreement": "The slab's 3 methods with dispersion span 0.09 eV, or 11% of r²SCAN+rVV10's value.", "zero_point_term_to_add_eV": {"r²SCAN+rVV10": -0.06}}, {"quantity": "saddle's energy from the gas", "definition": "The energy of the saddle less that of the reactants apart. It's negative where the saddle lies below the gas's level.", "eV": {"r²SCAN+rVV10": 0.39, "HSE06-D3(BJ)": 0.31, "rev-vdW-DF2": 0.41, "RPBE": 1.33}, "agreement": "The slab's 3 methods with dispersion agree on the sign, and span 0.10 eV, or 26% of r²SCAN+rVV10's value. RPBE, without dispersion, has the same sign as r²SCAN+rVV10.", "zero_point_term_to_add_eV": {"r²SCAN+rVV10": -0.05}}, {"quantity": "reverse barrier", "definition": "The energy of the saddle less that of the path's end.", "eV": {"r²SCAN+rVV10": 2.63, "HSE06-D3(BJ)": 2.65, "rev-vdW-DF2": 2.28, "RPBE": 2.38}, "agreement": "The slab's 3 methods with dispersion span 0.37 eV, or 14% of r²SCAN+rVV10's value.", "zero_point_term_to_add_eV": {"r²SCAN+rVV10": -0.07}}, {"quantity": "largest rise", "definition": "Each method's own largest rise from one state to a later one, between the reactants and the products, among the states that it calculated. In r²SCAN+rVV10 it's from the adsorbed complex to the saddle.", "eV": {"r²SCAN+rVV10": 0.82, "HSE06-D3(BJ)": 0.91, "rev-vdW-DF2": 0.87, "RPBE": 1.33}, "agreement": "The slab's 3 methods with dispersion span 0.09 eV, or 11% of r²SCAN+rVV10's value.", "zero_point_term_to_add_eV": {"r²SCAN+rVV10": -0.06}}, {"quantity": "adsorption energy", "definition": "The energy of the adsorbed complex less that of the reactants apart. It's negative where the gas binds, before it reacts. Only places near the reacting sites were searched.", "eV": {"r²SCAN+rVV10": -0.43, "HSE06-D3(BJ)": -0.6, "rev-vdW-DF2": -0.46, "RPBE": 0.19}, "agreement": "The slab's 3 methods with dispersion agree on the sign, and span 0.17 eV, or 40% of r²SCAN+rVV10's value. RPBE, without dispersion, has the opposite sign to r²SCAN+rVV10.", "zero_point_term_to_add_eV": {"r²SCAN+rVV10": 0.0}}, {"quantity": "reaction energy", "definition": "The energy of the path's end less that of the reactants apart. It's negative where the step releases energy. The product is the minimum in which this path ends, and may not be the lowest.", "eV": {"r²SCAN+rVV10": -2.24, "HSE06-D3(BJ)": -2.34, "rev-vdW-DF2": -1.87, "RPBE": -1.05}, "agreement": "The slab's 3 methods with dispersion agree on the sign, and span 0.47 eV, or 21% of r²SCAN+rVV10's value. RPBE, without dispersion, has the same sign as r²SCAN+rVV10.", "zero_point_term_to_add_eV": {"r²SCAN+rVV10": 0.02}}, {"quantity": "reaction energy to the lowest product found", "definition": "The same equation's energy, to the lowest product of a separate search over sites and conformers, which a learned potential proposed and DFT relaxed. No path to that product was calculated. This case's series take this value. Its route or site, before it relaxed: SiCl₃ goes to a surface Si atom and H to the other. In it Si10 is bonded to H149, Si22, Si26 and Si9; Si11 is bonded to Si145, Si23, Si27 and Si12; Si145 is bonded to Cl147, Cl146, Cl148 and Si11; H149 is bonded to Si10.", "eV": {"r²SCAN+rVV10": -2.31, "HSE06-D3(BJ)": -2.41, "rev-vdW-DF2": -1.93, "RPBE": -1.13}, "agreement": "The slab's 3 methods with dispersion agree on the sign, and span 0.48 eV, or 21% of r²SCAN+rVV10's value. RPBE, without dispersion, has the same sign as r²SCAN+rVV10."}], "rate_constants": {"about": "log₁₀ of rates in s⁻¹ over one saddle at one site, by harmonic transition-state theory. Each takes its method's energies, and r²SCAN+rVV10's quantum vibrations of the atoms that the zero-point terms cover, with those under 50 cm⁻¹ raised to that. The spread is that of the methods with dispersion. It isn't the whole error, since tunnelling, other paths, anharmonic motion and the other atoms' entropy are left out. None is given where a barrier is too low for the theory, or from a molecule that the method binds by under 3kT. They haven't been checked against measurements, and aren't rates of growth or etching.", "tables": [{"of": "From the gas over the saddle. It's for a free site and an ideal gas at 1 Torr, and holds while adsorbed molecules mostly desorb again. None is given where they would mostly fill the site.", "rates": [{"celsius": 400, "log10_per_second": {"r²SCAN+rVV10": -1.4, "HSE06-D3(BJ)": -0.8, "rev-vdW-DF2": -1.5, "RPBE": -8.4}, "spread_in_decades": 0.7}, {"celsius": 600, "log10_per_second": {"r²SCAN+rVV10": -0.5, "HSE06-D3(BJ)": -0.1, "rev-vdW-DF2": -0.6, "RPBE": -5.9}, "spread_in_decades": 0.5}, {"celsius": 800, "log10_per_second": {"r²SCAN+rVV10": 0.0, "HSE06-D3(BJ)": 0.4, "rev-vdW-DF2": 0.0, "RPBE": -4.4}, "spread_in_decades": 0.4}, {"celsius": 1000, "log10_per_second": {"r²SCAN+rVV10": 0.5, "HSE06-D3(BJ)": 0.8, "rev-vdW-DF2": 0.4, "RPBE": -3.2}, "spread_in_decades": 0.4}]}, {"of": "From the adsorbed complex over the saddle. The molecule can desorb instead, so this doesn't rank gases by how readily they react.", "rates": [{"celsius": 400, "log10_per_second": {"r²SCAN+rVV10": 6.7, "HSE06-D3(BJ)": 6.0, "rev-vdW-DF2": 6.3, "RPBE": null}, "spread_in_decades": 0.7}, {"celsius": 600, "log10_per_second": {"r²SCAN+rVV10": 8.0, "HSE06-D3(BJ)": 7.5, "rev-vdW-DF2": 7.8, "RPBE": null}, "spread_in_decades": 0.5}, {"celsius": 800, "log10_per_second": {"r²SCAN+rVV10": 8.9, "HSE06-D3(BJ)": 8.4, "rev-vdW-DF2": 8.7, "RPBE": null}, "spread_in_decades": 0.5}, {"celsius": 1000, "log10_per_second": {"r²SCAN+rVV10": 9.5, "HSE06-D3(BJ)": 9.1, "rev-vdW-DF2": 9.3, "RPBE": null}, "spread_in_decades": 0.4}]}, {"of": "Backwards from the path's end over the saddle.", "rates": [{"celsius": 400, "log10_per_second": {"r²SCAN+rVV10": -5.6, "HSE06-D3(BJ)": -5.8, "rev-vdW-DF2": -3.0, "RPBE": -3.7}, "spread_in_decades": 2.8}, {"celsius": 600, "log10_per_second": {"r²SCAN+rVV10": -1.1, "HSE06-D3(BJ)": -1.3, "rev-vdW-DF2": 0.9, "RPBE": 0.3}, "spread_in_decades": 2.2}, {"celsius": 800, "log10_per_second": {"r²SCAN+rVV10": 1.7, "HSE06-D3(BJ)": 1.6, "rev-vdW-DF2": 3.3, "RPBE": 2.9}, "spread_in_decades": 1.7}, {"celsius": 1000, "log10_per_second": {"r²SCAN+rVV10": 3.6, "HSE06-D3(BJ)": 3.5, "rev-vdW-DF2": 5.0, "RPBE": 4.6}, "spread_in_decades": 1.5}]}]}, "notes": ["HSE06-D3(BJ)'s exact exchange is on VASP's coarser grid (PRECFOCK = Fast). "], "states": {"about": "All of these are r²SCAN+rVV10's, unless a key names another method. An atom's number is its place in the cell, and a bonded neighbour is any atom within about 1.3 times the sum of the covalent radii, which at a saddle can be a mere contact. Energies count from the surface before the step, with any arriving gas far away. An imaginary wavenumber is from DFT's curvature along a direction that the optimiser's model gave, so its size is roughly a lower limit. Stiff vibrations are the harmonic ones above 1300 cm⁻¹, of the atoms around the reacting bonds alone. An atom's moment is that within its Voronoi cell. A slab's gap and edges are those of the whole thin slab at its k-points, surface states and underside included, so they aren't the material's own. Those points omit Γ, so they can overstate even the slab's gap, and serve only to compare states. Where a molecule has no bound empty level, its LUMO is a state of its box. The dipole is the whole cell's, and is positive where its positive end is on top. Bader's charges are left out where their basins were doubtful, and on a slab with covalent bonds between like atoms, where their signs can mislead. Hirshfeld's are on another scale, and are usually several times smaller. ", "in_order": [{"state": "the surface before the step", "is": "a minimum", "bonded_neighbours_Å": {"Si10": "Si22 2.33, Si26 2.33, Si9 2.34", "Si11": "Si12 2.34, Si23 2.38, Si27 2.39"}, "hirshfeld_charges_e": {"Si10": 0.1, "Si11": -0.08}, "gap_eV": {"r²SCAN+rVV10": 0.58, "HSE06-D3(BJ)": 0.94}, "band_edges_from_the_vacuum_eV": {"r²SCAN+rVV10": {"highest_filled": -5.35, "lowest_empty": -4.77}, "HSE06-D3(BJ)": {"highest_filled": -5.49, "lowest_empty": -4.55}}, "dipole_e_Å": -0.33}, {"state": "the arriving gas", "is": "a molecule of SiHCl₃", "lengths_Å": {"Si145–H149": 1.47}, "stiff_vibrations_per_cm": [2299], "bonded_neighbours_Å": {"Si145": "H149 1.47, Cl146 2.03, Cl148 2.03, Cl147 2.03", "H149": "Si145 1.47"}, "hirshfeld_charges_e": {"Si145": 0.35, "H149": -0.06}, "homo_lumo_gap_eV": {"r²SCAN+rVV10": 7.49, "HSE06-D3(BJ)": 8.24}}, {"state": "the adsorbed complex", "is": "a minimum off the path, the lowest that was found with the gas whole, which may lie at another site", "energy_eV": -0.43, "lengths_Å": {"Si145–H149": 1.47, "Cl147–Si15": 3.0, "Cl147–Si31": 3.76}, "stiff_vibrations_per_cm": [2280], "bonded_neighbours_Å": {"Si15": "Si27 2.33, Si31 2.34, Si16 2.36", "Si31": "Si15 2.34, Si47 2.36, Si46 2.38, Si3 2.39", "Si145": "H149 1.47, Cl148 2.02, Cl146 2.02, Cl147 2.06", "Cl147": "Si145 2.06", "H149": "Si145 1.47"}, "hirshfeld_charges_e": {"Si15": 0.09, "Si31": -0.02, "Si145": 0.34, "Cl147": -0.03, "H149": -0.07}, "gap_eV": {"r²SCAN+rVV10": 0.59, "HSE06-D3(BJ)": 0.96}, "dipole_e_Å": -0.23}, {"state": "the path's start", "is": "a minimum", "energy_eV": -0.31, "lengths_Å": {"Si145–Si10": 4.95, "H149–Si11": 3.4, "Si145–H149": 1.47}}, {"state": "the saddle", "is": "a saddle", "energy_eV": 0.39, "lengths_Å": {"Si145–Si10": 2.64, "H149–Si11": 2.47, "Si145–H149": 1.54}, "angles_deg": {"H149–Si145–Si10": 74, "Si145–H149–Si11": 134}, "imaginary_wavenumber_per_cm": 222, "stiff_vibrations_per_cm": [1776], "bonded_neighbours_Å": {"Si10": "Si22 2.35, Si26 2.35, Si9 2.40, Si145 2.64", "Si11": "Si12 2.36, Si27 2.36, Si23 2.36", "Si145": "H149 1.54, Cl148 2.06, Cl147 2.08, Cl146 2.12, Si10 2.64", "H149": "Si145 1.54"}, "hirshfeld_charges_e": {"Si10": 0.02, "Si11": -0.03, "Si145": 0.24, "H149": -0.09}, "moments_muB": {"cell": 2.0, "Si9": 0.63, "Si10": 0.31, "Cl146": 0.11}, "gap_eV": {"r²SCAN+rVV10": 0.4, "HSE06-D3(BJ)": 0.69}, "dipole_e_Å": -0.65}, {"state": "the path's end", "is": "a minimum", "energy_eV": -2.24, "lengths_Å": {"Si145–Si10": 2.34, "H149–Si11": 1.49, "Si145–H149": 3.8}, "stiff_vibrations_per_cm": [2198], "bonded_neighbours_Å": {"Si10": "Si145 2.34, Si22 2.36, Si26 2.36, Si9 2.40", "Si11": "H149 1.49, Si23 2.36, Si27 2.36, Si12 2.38", "Si145": "Cl146 2.04, Cl148 2.05, Cl147 2.05, Si10 2.34", "H149": "Si11 1.49"}, "hirshfeld_charges_e": {"Si10": -0.01, "Si11": 0.07, "Si145": 0.26, "H149": -0.08}, "moments_muB": {"cell": 0.0, "Si12": 0.65, "Si9": -0.63}, "gap_eV": {"r²SCAN+rVV10": 0.57, "HSE06-D3(BJ)": 0.89}, "dipole_e_Å": -0.37}]}, "structures": {"about": "Positions in Å of the reacting groups and the atoms that hold them, with the vacuum along +z. The slab is periodic in its plane, so two bonded atoms may be printed a cell apart. The minima and saddles are r²SCAN+rVV10's.", "the path's start": "Si9 0.83 7.69 14.89; Si10 3.13 7.69 14.78; Si11 8.32 7.68 15.23; Si12 10.55 7.69 14.52; Si22 3.74 5.66 13.80; Si23 7.79 5.86 13.79; Si26 3.74 9.72 13.79; Si27 7.80 9.51 13.79; Si145 6.18 10.21 17.77; Cl146 4.60 10.65 18.95; Cl147 7.01 11.97 17.11; Cl148 7.57 9.21 18.84; H149 5.75 9.43 16.60", "the saddle": "Si9 0.88 7.69 14.94; Si10 3.27 7.69 14.89; Si11 8.26 7.68 15.15; Si12 10.53 7.68 14.54; Si22 3.76 5.68 13.78; Si23 7.78 5.84 13.76; Si26 3.74 9.70 13.76; Si27 7.78 9.53 13.76; Si145 4.99 7.99 16.88; Cl146 3.21 8.51 17.92; Cl147 6.13 9.61 17.53; Cl148 5.50 6.22 17.78; H149 5.84 7.82 15.60", "the path's end": "Si9 0.81 7.69 14.97; Si10 3.21 7.69 14.94; Si11 8.50 7.68 15.01; Si12 10.88 7.69 14.88; Si22 3.74 5.69 13.78; Si23 7.80 5.80 13.77; Si26 3.74 9.68 13.78; Si27 7.80 9.57 13.77; Si145 4.24 7.70 17.04; Cl146 2.93 7.74 18.61; Cl147 5.49 9.32 17.22; Cl148 5.45 6.05 17.27; H149 7.99 7.68 16.40"}, "notes_on_the_results": {"doubts": ["In at least one state a bare dimer is flat, with opposed spins, where the clean face's are buckled. ", "The total spin changes between the path's start and the saddle. The crossing between the spin states wasn't calculated, and may lie higher or slow the step.", "The total spin changes between the saddle and the path's end. The crossing between the spin states wasn't calculated, and may lie higher or slow the step."]}, "run_times": ["relaxations with the learned potential PET-MAD and D3(BJ) (144 atoms): 48 s on 8 vCPUs (AMD EPYC).", "r²SCAN+rVV10 relaxation in VASP, with the learned potential PET-MAD choosing the steps, 12 runs (144 to 149 atoms): 559 to 5,948 s each on 32 vCPUs (AMD EPYC, Intel Xeon).", "r²SCAN+rVV10 single point in VASP, after a rough start in RPBE, 20 runs (144 to 149 atoms): 917 to 6,383 s each on 32 vCPUs (AMD EPYC, Intel Xeon).", "search for the step's paths with the learned potential PET-MAD and D3(BJ) (149 atoms): 4,944 s on 16 vCPUs (AMD EPYC).", "r²SCAN+rVV10 relaxation of a molecule in VASP, with the learned potential PET-MAD choosing the steps (5 atoms): 155 s on 8 vCPUs (AMD EPYC).", "r²SCAN+rVV10 single point of a molecule in VASP, after a rough start in RPBE (5 atoms): 99 s on 8 vCPUs (Intel Xeon).", "r²SCAN+rVV10 search for saddles and their ends in VASP, with the learned potential PET-MAD choosing the steps, 2 runs (149 atoms): 17,922 to 35,759 s each on 32 vCPUs (AMD EPYC).", "rev-vdW-DF2 single point of a molecule in VASP, after a rough start in RPBE (5 atoms): 40 s on 8 vCPUs (AMD EPYC).", "RPBE single point of a molecule in VASP, after a rough start in RPBE (5 atoms): 23 s on 8 vCPUs (AMD EPYC).", "HSE06-D3(BJ) single point of a molecule in VASP, after a rough start in RPBE (5 atoms): 32 s on 8 vCPUs (AMD EPYC).", "rev-vdW-DF2 single point in VASP, after a rough start in RPBE, 5 runs (144 to 149 atoms): 334 to 998 s each on 16 vCPUs (AMD EPYC, Intel Xeon).", "RPBE single point in VASP, after a rough start in RPBE, 5 runs (144 to 149 atoms): 264 to 774 s each on 16 vCPUs (AMD EPYC, Intel Xeon).", "HSE06-D3(BJ) single point in VASP, after a rough start in RPBE, 5 runs (144 to 149 atoms): 1,193 to 4,617 s each on 32 vCPUs (AMD EPYC, Intel Xeon).", "r²SCAN+rVV10 force constants by finite differences in VASP, 4 runs (144 to 149 atoms): 8,334 to 28,368 s each on 32 vCPUs (AMD EPYC).", "r²SCAN+rVV10 force constants by finite differences in VASP (5 atoms): 983 s on 8 vCPUs (AMD EPYC).", "search for the lowest product with the learned potential PET-MAD and D3(BJ) (149 atoms): 442 s on 16 vCPUs (AMD EPYC)."]}